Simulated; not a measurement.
{"subject": "Diffusion of one V adatom on monolayer 1T-HfS₂", "series": ["Adatoms on monolayer 1T-HfS₂, in which the adatom changes", "V adatoms on free-standing monolayers, in which the monolayer changes"], "substrate": "The cell has Hf₁₆S₃₂ and one adatom, in 14.53 × 14.53 Å at 60°, and is 18.4 Å high. The sheet is free-standing, with no atom held, and its unstrained r²SCAN+rVV10 lattice constant is 3.634 Å. The clean slab was relaxed in each semilocal method, also from one random shake, which found nothing lower by over 0.02 eV.", "method": {"r²SCAN+rVV10": "Plane-wave PAW in the DFT code, with a cutoff of 450 eV (the middle of a smooth one), 2 × 2 k-points centred on Γ, Gaussian smearing of 0.01 eV extrapolated to zero, and a dipole correction. Spin is collinear, with a free moment. Each site and saddle is converged to 0.03 eV/Å on DFT's own forces, and each saddle's DFT curvature along its path is negative or nearly zero, unless a doubt says otherwise. Forces had an SCF tolerance of 1e-6 eV an atom, which is looser than the default. Each energy had the default, and the program's search for lower electronic states.", "rev-vdW-DF2": "Converged in the same way at its own lattice constant (-0.1%), with a cutoff of 420 eV. Its points began at r²SCAN+rVV10's, and it had no search of its own for other sites or paths.", "PBEsol": "Converged in the same way at its own lattice constant (-1.0%), with a cutoff of 420 eV. Its points began at r²SCAN+rVV10's, and it had no search of its own for other sites or paths.", "HSE06+D3(BJ)": "Single points on r²SCAN+rVV10's structures, at 420 eV, with the search for lower electronic states. D3 has its published weights, under which its coefficients can jump along a path, so the barriers are HSE06's without it. Only each route's highest saddle was repeated.", "search": "The learned potential PET-OMat-S v1.0.0, corrected to this case's 25 r²SCAN+rVV10 points, proposed the structures. From 8 unlike places it found 2 sites and traced 2 paths between sites. Exchange with the surface's atoms isn't covered. Every energy here is DFT's, but which sites a saddle joins, and the stability of each point in other directions, rest on that corrected potential.", "left_out": "The energies have no zero-point or thermal part, and no spin–orbit coupling. The cell is neutral, and the surface has no defects but those named."}, "known_errors": ["Against 87 measured barriers on flat faces, mostly of metals, r²SCAN+rVV10's median error is 26% (0.08 eV), more often too high than too low, which misses our mark of 20%. Between cases that share an adatom or a substrate and differ by over 0.1 eV, it has the right order in 169 of 186 pairs, with a mean error of 47% of the mean difference. The measurements have errors too, and those of different laboratories sometimes differ severalfold. Only 9 of them aren't on metals (Ge(001), Si(001), TiO2(110), graphene), and there the median error is 31% (0.09 eV), or 26% in PBEsol.", "Against 26 measured adsorption energies of metal atoms, nearly all on metals, r²SCAN+rVV10's median error is 26% (0.53 eV; always guessing the measured median gives 15%), and it binds too strongly in 21. That misses our mark of 10%.", "A harder search from other starts, begun on another potential, was made for 10 random cases of this sort. It changed 1 of 8 barriers by over 0.03 eV (+0.03 eV), and 1 more had a value in only one of the searches. Rearranged structures are only met by chance, and it met one over 0.1 eV below the usual search's lowest in none of those cases. In one its lowest site was 0.4 eV (15%) higher.", "In 5 random cases on sheets, a wider cell changed barriers by a mean of 0.01 eV (2% of their mean size) and at most 0.02 eV, and adsorption energies by a mean of 0.03 eV (1% of their mean size) and at most 0.08 eV. In 1 case the larger cell gave no barrier."], "meanings": "An adsorption energy is from the clean slab and the free atom, and is negative where the atom binds. A barrier for hopping is the highest saddle on the lowest route that was found from the adatom's lowest site to a copy of it, less that site's energy. A structure counts as rearranged, and not as a site, if an atom of the slab has left its place, or if the adatom lies over 2 Å below where it would touch the slab from above (by covalent radii).", "doubts": ["Some of these results are doubtful; see the notes after them."], "energies_eV": {"barrier for hopping, in the easiest direction": {"r²SCAN+rVV10": 0.751, "rev-vdW-DF2": 1.002, "PBEsol": 1.136, "HSE06": 0.564}, "adsorption energy": {"r²SCAN+rVV10": -3.364, "rev-vdW-DF2": -3.89, "PBEsol": -4.478, "HSE06+D3(BJ)": -3.144}}, "agreement_between_methods": ["The barrier for hopping spans 0.572 eV among these 4 methods, or 66% of their mean size.", "The adsorption energy spans 1.334 eV among these 4 methods, or 36% of their mean size.", "They agree on the sign of each energy that more than one of them gives."], "rates_per_second": {"about": "At 25, 100, 250 and 400 °C, for crossing one copy of that saddle from the site that its barrier counts from, by transition-state theory with no tunnelling or recrossing. Every method takes r²SCAN+rVV10's prefactors, which treat the adatom alone, on a held slab, as a quantum harmonic oscillator. The prefactors haven't been checked against measurements, and an error of 0.1 eV in a barrier changes a rate 49-fold at 25 °C and 5.6-fold at 400 °C.", "hopping, in the easiest direction": {"prefactor": "7.3e12, 7.2e12, 7.1e12, 7.0e12 (from vibrations of 5.2, 6.8 and 6.8 THz at the site, and 5.2 and 6.5 THz across the saddle)", "r²SCAN+rVV10": "1.5e0, 5.2e2, 4.1e5, 1.7e7", "rev-vdW-DF2": "8.5e-5, 2.1e-1, 1.6e3, 2.2e5", "PBEsol": "4.6e-7, 3.3e-3, 8.0e1, 2.2e4", "HSE06": "2.1e3, 1.7e5, 2.6e7, 4.2e8", "fastest_over_slowest": "4.7e9, 5.3e7, 3.2e5, 1.9e4"}}, "routes_in_r²SCAN+rVV10": {"barrier for hopping, in the easiest direction": "Routes of this height span the whole plane. On the corrected potential one of them has 2 moves, of 2.1 and 2.1 Å, and advances by (-1.8, -3.1) Å."}, "sites_and_saddles_in_r²SCAN+rVV10": {"lowest site": {"place": "the site above a chalcogen of the lower plane", "nearest_neighbours_A": "3 S at 2.32, 3 Hf at 3.11", "height_over_the_clean_slab's_outermost_atom_A": 0.84, "most_displaced_atom_of_the_slab": "S, by 0.11 Å", "adatom's_Bader_charge_e": 1.11, "adatom's_Hirshfeld_moment_muB": 2.71, "cell's_moment_muB": 3.0, "atoms_around_the_adatom_A": "V 0.00 0.00 0.00; S -1.90 -1.09 -0.78; S 1.90 -1.09 -0.78; S 0.00 2.19 -0.78; Hf 0.00 -2.11 -2.29; Hf -1.83 1.06 -2.29; Hf 1.83 1.06 -2.29; S 0.00 0.00 -3.70"}, "saddle of the hop": {"energy_over_the_lowest_site_eV": 0.751, "place": "1.0 Å from the site above Hf", "nearest_neighbours_A": "2 S at 2.34, 1 Hf at 3.08", "height_over_the_clean_slab's_outermost_atom_A": 1.38, "most_displaced_atom_of_the_slab": "Hf, by 0.09 Å", "adatom's_Bader_charge_e": 0.98, "adatom's_Hirshfeld_moment_muB": 3.31, "cell's_moment_muB": 3.04, "adatom's_rough_share_of_the_motion_along_the_path": 0.93, "atoms_around_the_adatom_A": "V 0.00 0.00 0.00; S 1.88 0.02 -1.39; S -1.88 0.02 -1.39; Hf 0.00 -1.07 -2.89; S 0.00 -3.11 -1.35; S 0.00 3.12 -1.37; Hf 1.82 2.16 -2.88; Hf -1.83 2.16 -2.88"}, "other site 1": {"energy_over_the_lowest_site_eV": 0.205, "place": "the site above Hf", "nearest_neighbours_A": "2 S at 2.34, 1 S at 2.35, 1 Hf at 2.87", "height_over_the_clean_slab's_outermost_atom_A": 1.1, "most_displaced_atom_of_the_slab": "Hf, by 0.33 Å", "adatom's_Bader_charge_e": 1.23, "adatom's_Hirshfeld_moment_muB": 2.52, "cell's_moment_muB": 2.0, "atoms_around_the_adatom_A": "V 0.00 0.00 0.00; S 1.77 1.02 -1.15; S -1.77 1.02 -1.15; S 0.00 -2.04 -1.15; Hf 0.00 0.00 -2.87; S 0.00 4.16 -1.09; S 3.60 -2.08 -1.09; S -3.60 -2.08 -1.09"}}, "clean_surface": {"band_edges_on_a_Γ_centred_3x3_mesh_from_the_vacuum_eV": {"r²SCAN+rVV10": [-6.71, -5.08], "HSE06+D3(BJ)": [-7.02, -4.89]}, "the_same_at_the_k_points_of_the_adatom's_runs,_which_can_miss_the_edges": {"r²SCAN+rVV10": [-6.71, -5.08], "HSE06+D3(BJ)": [-7.02, -4.89]}}, "free_atom": {"moment_muB": {"r²SCAN+rVV10": 5.0, "rev-vdW-DF2": 5.0, "PBEsol": 5.0, "HSE06+D3(BJ)": 5.0}, "has_fractional_occupations_in": ["rev-vdW-DF2", "PBEsol"], "note": "Each is that method's lowest state, while the real atom has 3 unpaired electrons (by ASE's table)."}, "notes_on_the_results": {"doubts": ["In r²SCAN+rVV10 the lowest site, saddle of the hop and other site 1 have partly filled or nearly touching levels, so the energy and moment there may depend on the cell and the k-mesh, and no polaron was sought.", "For the saddle of the hop, the program warned in HSE06+D3(BJ) of excitonic instability.", "For the saddle of the hop, the program warned in HSE06+D3(BJ) that the state's uneven filling of the k-points may be an artefact of exact exchange.", "In HSE06+D3(BJ) the lowest site and saddle of the hop have partly filled or nearly touching levels, so the energy and moment there may depend on the cell and the k-mesh, and no polaron was sought."]}, "run_times": ["r²SCAN+rVV10 scan of a sheet's lattice constant in the DFT code (3 atoms): 15 s on 8 vCPUs (AMD EPYC).", "r²SCAN+rVV10 relaxation of a clean slab (48 atoms): 100 s on 16 vCPUs (AMD EPYC).", "search for sites and paths on the learned potential PET-OMat-S v1.0.0 (49 atoms): 84 s on 8 vCPUs (Intel Xeon).", "r²SCAN+rVV10 single points that steer the search in the DFT code, 4 runs (49 atoms): 11 to 22 s each on one H100.", "search for sites and paths on the learned potential PET-OMat-S v1.0.0, corrected to the DFT points so far, 3 runs (49 atoms): 96 to 107 s each on 8 vCPUs (Intel Xeon).", "r²SCAN+rVV10 points that settle a minimum, and its search for lower states, in the DFT code, 2 runs (49 atoms): 33 to 90 s each on one H100.", "r²SCAN+rVV10 points that settle a saddle, and its search for lower states, in the DFT code (49 atoms): 47 s on one H100.", "r²SCAN+rVV10 single point of a clean slab, with the search for lower states, in the DFT code (48 atoms): 96 s on 16 vCPUs (AMD EPYC).", "r²SCAN+rVV10 states of a free atom in the DFT code (1 atoms): 68 s on 8 vCPUs (AMD EPYC).", "r²SCAN+rVV10 single point of a clean slab, for its band edges, in the DFT code (48 atoms): 9 s on one H200.", "r²SCAN+rVV10 single points for the adatom's vibrations in the DFT code, 2 runs (49 atoms): 28 to 37 s each on one H100.", "rev-vdW-DF2 scan of a sheet's lattice constant in the DFT code (3 atoms): 22 s on 8 vCPUs (AMD EPYC).", "rev-vdW-DF2 relaxation of a clean slab, 2 runs (48 atoms): 21 to 74 s each on 16 vCPUs (AMD EPYC).", "rev-vdW-DF2 single point of a clean slab, with the search for lower states, in the DFT code (48 atoms): 48 s on 16 vCPUs (AMD EPYC).", "rev-vdW-DF2 states of a free atom in the DFT code (1 atoms): 48 s on 8 vCPUs (AMD EPYC).", "rev-vdW-DF2 points that settle a minimum, and its search for lower states, in the DFT code, 2 runs (49 atoms): 22 to 38 s each on one H100.", "rev-vdW-DF2 points that settle a saddle, and its search for lower states, in the DFT code (49 atoms): 45 s on one H100.", "PBEsol scan of a sheet's lattice constant in the DFT code (3 atoms): 12 s on 8 vCPUs (AMD EPYC).", "PBEsol relaxation of a clean slab, 2 runs (48 atoms): 11 to 49 s each on 16 vCPUs (AMD EPYC).", "PBEsol single point of a clean slab, with the search for lower states, in the DFT code (48 atoms): 43 s on 16 vCPUs (AMD EPYC).", "PBEsol states of a free atom in the DFT code (1 atoms): 22 s on 8 vCPUs (AMD EPYC).", "PBEsol points that settle a minimum, and its search for lower states, in the DFT code, 2 runs (49 atoms): 26 to 27 s each on one H100.", "PBEsol points that settle a saddle, and its search for lower states, in the DFT code (49 atoms): 57 s on one H100.", "HSE06+D3(BJ) single point of a clean slab, with the search for lower states, in the DFT code (48 atoms): 32 s on one H200.", "HSE06+D3(BJ) states of a free atom in the DFT code (1 atoms): 238 s on 8 vCPUs (Intel Xeon).", "HSE06+D3(BJ) single point of a clean slab, for its band edges, in the DFT code (48 atoms): 13 s on one H200.", "HSE06+D3(BJ) single points, with the search for lower states, in the DFT code (49 atoms): 114 s on one H100."]}